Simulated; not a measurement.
{"material": "amorphous Mg₄₅Hf₃₁Zr₂₄ oxide", "nominal_atomic_percent": {"Hf": 12.16, "Mg": 17.65, "O": 60.78, "Zr": 9.41}, "how_its_cells_were_made": "The learned potential PET-MAD-S 1.6 cooled 6 melts of about 99 atoms (starting temperature 3900 to 4500 K) at 86 to 99 K/ps, with its pressure corrected to DFT's, to 45% of their starting temperature, and then to 300 K in a few ps. VASP, in r²SCAN+rVV10 without spin, then relaxed each glass's atoms and volume at 0 K. Springs kept the hot anions from pairing. So fast a quench leaves more disorder than a real glass has, and the composition may really crystallise or unmix.", "cells": 6, "density": {"method": "The volume that VASP's r²SCAN+rVV10 gave after the learned potential's quench.", "known_error": "It was 4% from the measured density (root mean square) in 45 oxide glasses and dense films.", "g_per_cm3": 6.09}, "thermal_conductivity": {"method": "Calculated by the harmonic theory of Allen and Feldman, in r²SCAN+rVV10 without spin, by our plane-wave PAW DFT code. That relaxed each cell's atoms again at its volume, to 0.003 eV/Å, and found its force constants by perturbation theory, at 500 eV and Γ. They were interpolated to 4×4×4 wavevectors, with the long-ranged forces of the Born charges. A mode's diffusivity sums its couplings to the others by the heat flux, and we gave that sum's delta function a Gaussian's standard deviation of 1.2 meV, which is four spacings of the lower half of the modes. The modes have Bose–Einstein statistics, and the structure is frozen at every temperature. Anharmonicity, the long free paths of sound waves, any electrons' heat and a film's interfaces are left out.", "known_error": "It usually reads low, and it failed its check on films. For about 55 bulk oxide glasses at room temperature, it gave a median 0.8 of the measured value, and 0.65 to 1.1 for eight in ten. About a quarter of those were measured as diffusivities, which we multiplied by our own heat capacities. For 19 oxide and nitride films the median was 0.8 too, but that range was 0.5 to 1.6, and it predicted the changes between one laboratory's films no better than assuming none. In–Zn and In–Ga–Zn oxides read 0.45 to 0.75, and no oxide of Hf or Zr could be checked. Other temperatures are nearly unchecked, and the cold values can be much lower still, as Si₃N₄'s was at 100 K.", "numerical_tests": "In tests on three to fourteen oxide cells each, other k-points, a higher cutoff or HSE06 moved the value at 300 K by under 2%. Twice the atoms moved Al₂O₃'s by 2%, and SiO₂'s by −1 ± 8%. VASP's force constants, with our own sum, agreed within 3% in two cells.", "at_300_k_w_per_m_k": 0.957, "its_standard_error_over_the_cells": 0.01, "by_cell_at_300_k_w_per_m_k": {"1": 0.964, "2": 0.988, "3": 0.945, "4": 0.894, "5": 0.965, "6": 0.985}, "thermal_diffusivity_at_300_k_mm2_per_s": 0.37, "by_temperature_w_per_m_k": {"100 K": 0.434, "150 K": 0.634, "200 K": 0.781, "250 K": 0.885, "300 K": 0.957, "400 K": 1.04, "500 K": 1.09, "600 K": 1.12}}, "minimum_thermal_conductivity": {"method": "Cahill and Pohl's formula, for comparison, with the speeds of sound from Voigt's averages of VASP's r²SCAN+rVV10 elastic constants. For those a learned potential proposed how the ions follow a strain.", "known_error": "For about 75 oxides and nitrides, the value at 300 K was a median 1.0 times the measured one, and 0.7 to 1.6 for eight in ten. Such cells' Young's moduli average about a fifth under the measured ones, so the speeds are probably a tenth low.", "longitudinal_and_transverse_speeds_km_per_s": [5.64, 2.95], "at_300_k_w_per_m_k": 1.1, "at_high_temperature_w_per_m_k": 1.2}, "thermodynamics": {"method": "Our harmonic sums over the same r²SCAN+rVV10 modes of our DFT code, at constant volume.", "known_error": "They weren't checked against measurements. They leave out anharmonicity, expansion, the glass transition and the configurational entropy.", "heat_capacity_j_per_g_k": {"100 K": 0.159, "150 K": 0.253, "200 K": 0.328, "250 K": 0.384, "300 K": 0.424, "400 K": 0.475, "500 K": 0.503, "600 K": 0.52}, "vibrational_entropy_at_300_k_j_per_k_and_mole_of_atoms": 18.5, "zero_point_energy_mev_per_atom": 69.2}, "vibrations": {"method": "Our sums over the same harmonic r²SCAN+rVV10 modes and Allen–Feldman diffusivities of our DFT code, with the cells pooled. A participation ratio is 1 where all atoms share a mode's energy equally.", "known_error": "They weren't checked against measurements. In four cells of various glasses, VASP's wavenumbers agreed within about 5 cm⁻¹ (root mean square). So small a cell describes the lowest band poorly, and overstates a localised mode's participation ratio.", "columns": ["per cent of the modes", "their mean diffusivity in mm²/s", "per cent of the conductivity at 300 K", "their mean participation ratio at Γ", "per cent of the infrared intensity at Γ, by the Born charges of every cell"], "by_wavenumber_per_cm": {"0 to 50": [1.1, 1.169, 4.7, 0.16, 0.2], "50 to 100": [5.7, 0.567, 11.5, 0.21, 0.9], "100 to 150": [8.2, 0.416, 11.9, 0.26, 1.8], "150 to 200": [8.2, 0.4, 11.1, 0.35, 3.1], "200 to 250": [8.3, 0.376, 10.2, 0.4, 6.5], "250 to 300": [8.2, 0.367, 9.3, 0.41, 9.9], "300 to 350": [8.2, 0.361, 8.7, 0.42, 11.0], "350 to 400": [8.4, 0.346, 8.1, 0.41, 13.8], "400 to 450": [8.1, 0.326, 6.8, 0.4, 14.5], "450 to 500": [8.0, 0.3, 5.7, 0.38, 12.6], "500 to 550": [7.2, 0.275, 4.3, 0.35, 10.1], "550 to 600": [6.2, 0.256, 3.2, 0.31, 6.7], "600 to 650": [4.5, 0.221, 1.8, 0.27, 3.3], "650 to 700": [3.5, 0.225, 1.3, 0.24, 2.2], "700 to 750": [3.3, 0.21, 1.0, 0.21, 1.5], "750 to 800": [2.0, 0.15, 0.4, 0.11, 1.2], "800 to 850": [0.7, 0.091, 0.1, 0.06, 0.5], "850 to 900": [0.1, 0.024, 0.0, 0.04, 0.0]}}, "dielectric_response": {"method": "Perturbation theory in r²SCAN+rVV10 by our DFT code, on a shifted 2×2×2 mesh, with the ions' part from the harmonic modes at Γ. One soft mode can dominate that part in a cell, so these are medians over every cell.", "known_error": "These weren't themselves checked against measurements. In 356 oxide cells both constants were a median 2% above those of a method in VASP, whose static constant erred by about 25% against measured oxides. That one was 1.6 to 1.8 times too high for five of nine films with much La or Zr, and only 0.4 to 0.6 of the four highest measured constants, those of Nb₂O₅, SrTa₂O₆, LaLuO₃ and a bismuth borate.", "electronic_dielectric_constant": 3.9, "static_dielectric_constant": 19.8, "mean_born_charges_e": {"Hf": 4.71, "Mg": 2.11, "O": -2.32, "Zr": 4.89}}, "run_times": ["r²SCAN+rVV10 relaxation, perturbation theory with a field and Allen–Feldman sums in our DFT code, 6 runs (97 to 102 atoms): 543 to 688 s each on 16 vCPUs (AMD EPYC)."]}